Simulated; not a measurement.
{"formula": "LaIrIn3", "space_group": "Pnma", "property": "orbital make-up of the electronic states", "method": {"name": "r²SCAN, with Löwdin's projections of the states", "program": "our DFT code", "known_error": "In our tests on 61 crystals, our DFT code and VASP agreed within 0.05 eV on a centre and 1 point on a share nine times in ten, but another choice of orbitals often changes a share by 10 to 60% of itself, and typically moves a centre by 0.1 eV, or by 0.3 for an early metal's d and 0.7 for a metal's p."}, "notes": ["Our DFT code projects the states on free atoms' orbitals, made orthogonal by Löwdin's method, and our own script averages over energy, so counts and shares are approximate.", "A shell's centre is the mean energy of the middle 80% of its filled states, over all its element's atoms, and its marks are the means around their 10% and 90% points. Its count includes its share of the bonds, so a formally empty shell has one too.", "Energies are from the Fermi level, and states are counted down to −12 eV, or −17 for La 5d, In 5s and In 5p. A shell may have gaps between its marks, so its centre is a mean and needn't be a level. Weight in a distant band can pull a mark far out, and the centre too.", "Densities of states are of both spins, and are converged to about 5%, except beside narrow peaks and in dips. Those at the Fermi level are averaged over about 0.1 eV, so beside a steep edge they take in its tail.", "The rest of the states lies in shells that aren't named, such as most elements' outer s, or in no orbital, as between the atoms. Most metals' empty p shells aren't projected on, so their neighbours' counts and shares take in part of that weight.", "The d shell of La is wide enough to take in part of the neighbours' states, so its weight in the filled states and at the Fermi level can be too high.", "The f shell of La is empty in the free atom, so its count is mixed in from other states, and its weight in the filled states and at the Fermi level depends much on the projection.", "These states are calculated without spin–orbit coupling, which would split In 5p and Ir 5d."], "structure": {"cell": {"a": 9.13, "b": 4.495, "c": 11.769}, "sites": [["La", "4c", 0.2053, 0.25, 0.0042], ["Ir", "4c", 0.1198, 0.25, 0.3586], ["In", "4c", 0.0538, 0.25, 0.5869], ["In", "4c", 0.3519, 0.25, 0.7116], ["In", "4c", 0.3987, 0.25, 0.2917]], "relaxed_in": "r²SCAN", "starting_structure": "a calculated one from the Alexandria database"}, "values": {"filled_shells": {"La 5d": {"electrons_per_atom": 2.1, "centre_eV": -2.27, "lower_mark_eV": -6.0, "upper_mark_eV": -0.4}, "La 4f": {"electrons_per_atom": 0.2, "centre_eV": -1.38, "lower_mark_eV": -3.9, "upper_mark_eV": -0.2}, "Ir 5d": {"electrons_per_atom": 8.1, "centre_eV": -2.51, "lower_mark_eV": -4.2, "upper_mark_eV": -1.1}, "In 5s": {"electrons_per_atom": 1.1, "centre_eV": -5.78, "lower_mark_eV": -8.5, "upper_mark_eV": -2.2}, "In 5p": {"electrons_per_atom": 2.0, "centre_eV": -3.02, "lower_mark_eV": -7.1, "upper_mark_eV": -0.6}}, "states_at_the_fermi_level_per_eV_per_atom": 0.38, "mean_states_per_eV_per_atom_in_ranges_from_the_fermi_level": {"−1.5 to 0 eV": 0.6, "−0.3 to 0 eV": 0.39, "0 to 0.3 eV": 0.54, "0 to 1.5 eV": 0.45}, "shares_at_the_fermi_level_percent": {"In 5p": 39, "La 5d": 26, "Ir 5d": 20, "La 4f": 5, "In 5s": 5, "the rest": 5}, "states_at_the_fermi_level_per_eV_per_atom_of_its_element": {"La 5d": 0.48, "La 4f": 0.088, "Ir 5d": 0.38, "In 5s": 0.029, "In 5p": 0.25}}, "ground_state": {"method": "r²SCAN", "program": "our DFT code", "energy_above_hull_meV_per_atom": 37, "magnetic_order": "none"}, "notes_on_the_results": {"notes": ["Within 1.5 eV of the Fermi level the density of states, per eV and atom and averaged over about 0.1 eV, is highest (0.74) at −1.20 eV. Within 1.5 eV of the Fermi level it is lowest (0.32) at +1.15 eV."]}, "run_times": {"this_property": ["Our DFT code, r²SCAN single point with density of states (20 atoms, 96 k-points, 720-point k-mesh for the density of states): 2.6 min on 16 vCPUs (Intel Xeon)."]}}